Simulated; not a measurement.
{"formula": "Li4MgSeO6", "space_group": "C2", "property": "electric field gradients and quadrupole couplings", "method": {"name": "r²SCAN", "program": "dft", "known_error": "In our tests on 74 crystals, 83 quadrupole couplings of various elements lay typically 10% from the measured ones, and within 25% four times in five, though small ones can be far off."}, "notes": ["The gradients are for atoms at rest. Vzz is the tensor's principal value of largest size. A coupling is the size of eQVzz/h, for the isotope's tabulated quadrupole moment Q (Stone, IAEA, INDC(NDS)-0833, 2021). A site's number counts its element's sites in the structure's order.", "The remaining notes are on the crystal's structure and ground state.", "The gap in r²SCAN is typically 20 to 30% too narrow, by our tests."], "structure": {"cell": {"a": 5.032, "b": 8.714, "c": 5.015, "beta": 109.86}, "sites": [["Li", "2a", 0, 0, 0], ["Li", "2a", 0, 0.3129, 0], ["Li", "2a", 0, 0.6689, 0], ["Li", "2b", 0, 0.8288, 0.5], ["Mg", "2b", 0, 0.4943, 0.5], ["Se", "2b", 0, 0.1612, 0.5], ["O", "4c", 0.2167, 0.3108, 0.7264], ["O", "4c", 0.2222, 0.1591, 0.2837], ["O", "4c", 0.2258, 0.0164, 0.7261]], "relaxed_in": "r²SCAN", "starting_structure": "a calculated one from the Open Quantum Materials Database"}, "values": {"sites": {"Li1": {"Vzz_1e21_V_per_m2": -0.121, "asymmetry": 0.21, "isotope": "7Li", "quadrupole_coupling_size_MHz": 0.117, "highest_NQR_line_MHz": 0.059}, "Li2": {"Vzz_1e21_V_per_m2": -0.121, "asymmetry": 0.48, "isotope": "7Li", "quadrupole_coupling_size_MHz": 0.117, "highest_NQR_line_MHz": 0.061}, "Li3": {"Vzz_1e21_V_per_m2": 0.24, "asymmetry": 0.39, "isotope": "7Li", "quadrupole_coupling_size_MHz": 0.233, "highest_NQR_line_MHz": 0.119}, "Li4": {"Vzz_1e21_V_per_m2": 0.034, "asymmetry": 0.64, "isotope": "7Li", "quadrupole_coupling_size_MHz": 0.033, "highest_NQR_line_MHz": 0.018}, "Mg": {"Vzz_1e21_V_per_m2": 0.92, "asymmetry": 0.42, "Vzz_axis": "at 66° to its shortest bond (to O)", "isotope": "25Mg", "quadrupole_coupling_size_MHz": 4.44, "highest_NQR_line_MHz": 1.29}, "Se": {"Vzz_1e21_V_per_m2": -0.89, "asymmetry": 0.13}, "O1": {"Vzz_1e21_V_per_m2": 14.8, "asymmetry": 0.07, "isotope": "17O", "quadrupole_coupling_size_MHz": 9.14, "highest_NQR_line_MHz": 2.74}, "O2": {"Vzz_1e21_V_per_m2": 15.1, "asymmetry": 0.1, "isotope": "17O", "quadrupole_coupling_size_MHz": 9.37, "highest_NQR_line_MHz": 2.8}, "O3": {"Vzz_1e21_V_per_m2": 14.9, "asymmetry": 0.07, "isotope": "17O", "quadrupole_coupling_size_MHz": 9.24, "highest_NQR_line_MHz": 2.77}}}, "ground_state": {"method": "r²SCAN", "program": "dft", "energy_above_hull_meV_per_atom": 0, "magnetic_order": "none"}, "run_times": {"this_property": ["r²SCAN single point with electric field gradients (12 atoms, 448 k-points): 15 s on 4 vCPUs (AMD EPYC)."]}}